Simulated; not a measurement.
{"formula": "Ba6Sb2PSe", "space_group": "P2_1/c", "property": "Mössbauer parameters", "of": {"nucleus": "121Sb"}, "method": {"name": "r²SCAN+rVV10", "program": "dft", "known_error": "In our tests its isomer shifts missed 16 measured ones by 0.5 mm/s on average, and its quadrupole couplings missed 83 measured ones of various elements, three of them Sb's, by 10% in the median."}, "notes": ["The parameters are for atoms at rest. Velocities are for the γ ray of 37.13 keV. The coupling is eQVzz, for the ground level's tabulated quadrupole moment Q of −543 mb (Stone, IAEA, INDC(NDS)-0833, 2021).", "The hyperfine field rests on the calculated magnetic order, leaves out its orbital and dipolar parts, and isn't given as a value. At Sb in Pd₂MnSb it was 15% too large (Phys. Rev. C 13, OSTI 7362589).", "The isomer shift is against InSb, from the density at the nucleus by a straight line that is fitted to the measured shifts of 16 sites. In our tests that line put InSb itself at +0.47 mm/s, and not at zero. How well it ranks similar crystals hasn't been tested.", "Spin–orbit coupling is left out, which can move the gradients at and beside Sb. In our tests it moved some heavy elements' by next to nothing, and Bi's in Bi₂Se₃ by over half.", "The gradients are those of the magnetic state, whose order, uneven filling of the orbitals or slight distortion can give a site a gradient or an asymmetry that the structure's symmetry forbids.", "Where the asymmetry is near 1, the signs and Vzz's axis say little."], "caution": "The crystal's structure or ground state is in some doubt; see the notes after the results.", "structure": {"cell": {"a": 7.95, "b": 9.089, "c": 14.112, "beta": 123.97}, "sites": [["Ba", "4e", 0.111, 0.0512, 0.246], ["Ba", "4e", 0.2369, 0.6951, 0.0652], ["Ba", "4e", 0.3863, 0.183, 0.0665], ["Sb", "4e", 0.2938, 0.0981, 0.7483], ["P", "2a", 0, 0, 0], ["Se", "2d", 0.5, 0, 0.5]], "relaxed_in": "r²SCAN+rVV10", "starting_structure": "a calculated one from the Alexandria database"}, "values": {"sites": {"Sb": {"isomer_shift_mm_per_s": 0.92, "quadrupole_coupling_mm_per_s": 2.52, "Vzz_1e21_V_per_m2": -5.76, "asymmetry": 0.82, "Vzz_axis": "at 14° to its shortest bond (to Ba)", "contact_hyperfine_field_T": null}}}, "ground_state": {"method": "r²SCAN+rVV10", "program": "dft", "energy_above_hull_meV_per_atom": 75, "magnetic_order": "ferromagnetic", "kind_of_order_is_decided_in_this_method": false}, "notes_on_the_results": {"notes": ["At Sb the calculation gives a contact hyperfine field of +5.1 T, counted as positive along the crystal's net spin moment.", "By Löwdin's projections, Sb's valence shell holds 1.56 s and 4.00 p electrons, of which the p orbital along the axis of Vzz holds 1.34 electrons, and the two across it 1.33 each on average. These counts move charge from anions to cations, so they compare only between sites with like neighbours, and to about 0.03 electron. In our tests an imbalance of under 0.2 electron followed the gradient poorly. In a few test crystals an s electron was worth about −19 mm/s of shift, and a p electron +1.", "The remaining notes are on the crystal's structure and ground state.", "DFT often gives a metal weak moments that the real one lacks, so this one's may not be real."]}, "run_times": {"this_property": ["r²SCAN+rVV10 single point with electric field gradients, 2 runs (20 atoms, spin-polarised): 2.1 min (240 k-points) and 2.5 min (120 k-points) on 16 vCPUs.", "r²SCAN+rVV10 single point (20 atoms, 120 k-points, spin-polarised): 99 s on 16 vCPUs (AMD EPYC).", "Together these used 1.7 vCPU-hours."]}}